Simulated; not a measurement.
{"formula": "TiRhZn6", "space_group": "P-6m2", "property": "relaxed structure and formation energy", "method": {"name": "r²SCAN", "program": "dft", "known_error": "On alloys and other crystals with few anions or none in our tests, it missed measured formation enthalpies by 0.05 eV per atom and volumes by 1.5% on average. Its competing phases and elements may have used any of our builds. Put on one zero, their energies agreed within 0.13 meV per atom in nine of ten, but about one magnetic run in fifty ended in another state."}, "notes": ["A learned potential took the relaxation's first steps, and DFT finished it. No distortion of lower symmetry was looked for, except any that an order of spins or orbitals brings, so the crystal may be unstable against one.", "The hull is built from a list of measured and predicted phases of these elements, in the same method. Most of those were relaxed by a learned potential and then loosely by DFT, which in a few left the potential's cell as it was.", "In our tests the cohesive energies of 22 transition metals missed by 0.4 eV per atom on average, and a compound carries its elements' errors in proportion.", "The states at the Fermi level are averaged over about 0.1 eV.", "A label such as Zn1 counts that element's sites, in the structure's order.", "The formation energy is relative to ω-Ti (lower in r²SCAN than its usual form), fcc Rh and hcp Zn.", "Our list of phases has no other structure of this formula, so none was compared."], "structure": {"cell": {"a": 5.474, "c": 4.3}, "sites": [["Ti", "1a", 0, 0, 0], ["Rh", "1d", "1/3", "2/3", 0.5], ["Zn", "3j", 0.5027, 0.4973, 0], ["Zn", "3k", 0.8329, 0.1671, 0.5]], "relaxed_in": "r²SCAN", "before_relaxation": {"source": "a calculated one from the Alexandria database", "space_group": "P-6m2", "cell": {"a": 5.543, "c": 4.356}, "sites": [["Ti", "1a", 0, 0, 0], ["Rh", "1d", "1/3", "2/3", 0.5], ["Zn", "3j", 0.5028, 0.4972, 0], ["Zn", "3k", 0.8339, 0.1661, 0.5]]}}, "values": {"formation_energy_eV_per_atom": -0.23, "energy_above_hull_meV_per_atom": 86, "cohesive_energy_eV_per_atom": 2.6, "band_gap_eV": 0.0, "states_at_fermi_level_per_eV_per_atom": 0.38, "unenhanced_sommerfeld_coefficient_mJ_per_K2_per_mol_of_atoms": 0.9, "density_g_per_cm3": 8.08, "volume_Å3_per_atom": 13.95, "magnetic_order": "none", "dimensions_of_bonding": 3, "is_polar": false, "nearest_neighbours_Å": {"Zn–Zn": 2.66, "Ti–Zn": 2.67, "Rh–Zn": 2.68}, "neighbours": {"Ti": "12 Zn (6 at 2.67 and 6 at 2.74 Å) [anticuboctahedron]", "Rh": "12 Zn (6 at 2.68 and 6 at 2.74 Å) [anticuboctahedron]", "Zn1": "8 Zn (4 at 2.66, 2 at 2.69 and 2 at 2.78 Å), 2 Rh at 2.68 Å and 2 Ti at 2.74 Å [anticuboctahedron]", "Zn2": "8 Zn (4 at 2.66, 2 at 2.73 and 2 at 2.74 Å), 2 Ti at 2.67 Å and 2 Rh at 2.74 Å [anticuboctahedron]"}, "shortest_distances_of_other_pairs_Å": {"Ti–Rh": 3.82}, "lowest_mixture_of_other_formulas": [{"formula": "Rh2Zn11", "space_group": "I-43m", "share_of_atoms": 0.609, "formation_energy_eV_per_atom": -0.275, "structure_is_from": "the Materials Project"}, {"formula": "TiZn2", "space_group": "P6_3/mmc", "share_of_atoms": 0.328, "formation_energy_eV_per_atom": -0.29, "structure_is_from": "the Materials Project"}, {"formula": "TiRh2Zn", "space_group": "Fm-3m", "share_of_atoms": 0.062, "formation_energy_eV_per_atom": -0.856, "structure_is_from": "the Materials Project"}], "energy_above_that_mixture_meV_per_atom": 86}, "notes_on_the_results": {"notes": ["No lower state came from starting with parallel or opposed spins. The first, coarse run had moments, which died in the relaxation."]}, "run_times": {"relaxation_and_ground_state": ["The learned potential PET-MAD, first guess at the structure, which DFT may not use (8 atoms): 13 s on 4 vCPUs (AMD EPYC).", "r²SCAN single point, 8 runs: from 12 s (8 atoms, 392 k-points, light settings) to 53 s (16 atoms, 196 k-points, spin-polarised, light settings) on 4 vCPUs (Intel Xeon), summing to 3.2 min.", "r²SCAN single point, 2 runs (16 atoms, 192 k-points, spin-polarised, light settings): 20 to 35 s each on 16 vCPUs (Intel Xeon).", "r²SCAN relaxation, 2 runs (8 atoms, 441 k-points, spin-polarised, 5 steps): 15 to 17 s each on 16 vCPUs (Intel Xeon).", "r²SCAN single point with band energies (8 atoms, 441 k-points, bands at 166 k-points): 34 s on 4 vCPUs (Intel Xeon).", "Together these used 39 vCPU-minutes."]}}